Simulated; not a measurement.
{"formula": "CsRbSbF5", "space_group": "Cmcm", "property": "effective masses", "method": {"name": "r²SCAN without spin–orbit coupling or phonons, as the bare bands' conductivity masses, averaged over each edge's carriers at 300 K", "program": "The DFT code and BoltzTraP2 26.3.1", "known_error": "We have no test on bands as narrow as its holes', whose masses depend strongly on the functional, and whose real carriers often hop as small polarons, while in our tests the electrons' masses of 12 semiconductors were 8% off HSE06's."}, "notes": ["A carrier's mass is the harmonic mean over directions.", "The distance to the next band is the least at one k-point, among the states within 0.1 eV of the edge.", "A density-of-states mass gives the effective density of states at 300 K, and can lie under the conductivity mass where a band isn't parabolic.", "Spin–orbit coupling on its heavy atoms can change the masses markedly.", "Coordinates of k are in the reciprocal axes of the conventional cell.", "The remaining notes are on the crystal's structure and ground state.", "The gap of a halide in r²SCAN is typically 25 to 35% too narrow, by our tests."], "structure": {"cell": {"a": 6.524, "b": 14.197, "c": 7.033}, "sites": [["Cs", "4c", 0, 0.0561, 0.25], ["Rb", "4c", 0, 0.7421, 0.25], ["Sb", "4c", 0, 0.4031, 0.25], ["F", "4c", 0, 0.2651, 0.25], ["F", "16h", 0.2255, 0.376, 0.0471]], "relaxed_in": "r²SCAN", "starting_structure": "a calculated one, made by putting other elements into a structure from the Materials Project or the Crystallography Open Database and relaxing it with the learned potential PET-OMat"}, "values": {"electron_mass_mₑ": 1.3, "electron_masses_by_direction_mₑ": {"along c": 1.0, "along a": 1.1, "along b": 2.4}, "electron_density_of_states_mass_mₑ": 2.2, "effective_density_of_conduction_states_at_300_K_per_cm3": 7.9e+19, "conduction_bottom_at": "near k = (0, 1, 0.27)", "distance_to_the_next_conduction_band_eV": 0.17, "hole_mass_mₑ": 9.8, "hole_masses_by_direction_mₑ": {"along c": 5.6, "along b": 12, "along a": 24}, "hole_density_of_states_mass_mₑ": 7.6, "effective_density_of_valence_states_at_300_K_per_cm3": 5.2e+20, "valence_top_at": "Γ", "distance_to_the_next_valence_band_eV": 0.03}, "ground_state": {"method": "r²SCAN", "program": "dft", "energy_above_hull_meV_per_atom": 8, "magnetic_order": "none"}, "run_times": {"this_property": ["r²SCAN single point with band energies, 6 runs (16 atoms, 36 k-points): from 16 s (bands at 40 k-points) to 40 s (bands at 320 k-points) on 16 vCPUs (Intel Xeon), summing to 2.7 min.", "BoltzTraP2, band interpolation and Boltzmann transport (16 atoms, 4 bands, 658 irreducible k-points): 12 s on 4 vCPUs (AMD EPYC).", "Together these used 44 vCPU-minutes."]}}